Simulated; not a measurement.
{"formula": "Ba4HfTi3O12", "space_group": "I4mm", "property": "electric field gradients and quadrupole couplings", "method": {"name": "r²SCAN", "program": "dft", "known_error": "In our tests on 74 crystals, 83 quadrupole couplings of various elements lay typically 10% from the measured ones, and within 25% four times in five, though small ones can be far off."}, "notes": ["The gradients are for atoms at rest. Vzz is the tensor's principal value of largest size. A coupling is the size of eQVzz/h, for the isotope's tabulated quadrupole moment Q (Stone, IAEA, INDC(NDS)-0833, 2021). A site's number counts its element's sites in the structure's order.", "Spin–orbit coupling is left out, which can move the gradients at and beside Hf. In our tests it moved some heavy elements' by next to nothing, and Bi's in Bi₂Se₃ by over half.", "The remaining notes are on the crystal's structure and ground state.", "The gap in r²SCAN is typically 20 to 30% too narrow, by our tests."], "caution": "Some of these results are doubtful; see the notes after them.", "structure": {"cell": {"a": 8.061, "c": 8.185}, "sites": [["Ba", "8c", 0.2493, 0.2493, 0], ["Hf", "2a", 0, 0, 0.2527], ["Ti", "2a", 0, 0, 0.7507], ["Ti", "4b", 0, 0.5, 0.2377], ["O", "2a", 0, 0, 0.0001], ["O", "2a", 0, 0, 0.5129], ["O", "4b", 0, 0.5, 0.0154], ["O", "8d", 0.2496, 0, 0.7557], ["O", "8d", 0.2574, 0, 0.2584]], "relaxed_in": "r²SCAN", "starting_structure": "an ordered model of a disordered alloy, made by putting other elements into a structure from the Materials Project or the Crystallography Open Database and relaxing it with the learned potential PET-OMat"}, "values": {"sites": {"Ba": {"Vzz_1e21_V_per_m2": 2.25, "asymmetry": 0.85, "isotope": "137Ba", "quadrupole_coupling_size_MHz": 12.8, "highest_NQR_line_MHz": 7.14}, "Hf": {"Vzz_1e21_V_per_m2": 5.03, "asymmetry": 0.0, "isotope": "177Hf", "quadrupole_coupling_size_MHz": 410, "highest_NQR_line_MHz": 87.8}, "Ti1": {"Vzz_1e21_V_per_m2": -0.96, "asymmetry": 0.0, "Vzz_axis": "along c (towards a neighbouring O)", "isotope": "49Ti", "quadrupole_coupling_size_MHz": 5.73, "highest_NQR_line_MHz": 1.23}, "Ti2": {"Vzz_1e21_V_per_m2": -3.05, "asymmetry": 0.08, "Vzz_axis": "at right angles to c (towards a neighbouring O)", "isotope": "49Ti", "quadrupole_coupling_size_MHz": 18.2, "highest_NQR_line_MHz": 3.9}, "O1": {"Vzz_1e21_V_per_m2": 1.59, "asymmetry": 0.0, "isotope": "17O", "quadrupole_coupling_size_MHz": 0.986, "highest_NQR_line_MHz": 0.296}, "O2": {"Vzz_1e21_V_per_m2": 1.68, "asymmetry": 0.0, "isotope": "17O", "quadrupole_coupling_size_MHz": 1.04, "highest_NQR_line_MHz": 0.312}, "O3": {"Vzz_1e21_V_per_m2": 1.65, "asymmetry": 0.02, "isotope": "17O", "quadrupole_coupling_size_MHz": 1.02, "highest_NQR_line_MHz": 0.307}, "O4": {"Vzz_1e21_V_per_m2": 3.16, "asymmetry": 0.13, "isotope": "17O", "quadrupole_coupling_size_MHz": 1.96, "highest_NQR_line_MHz": 0.585}, "O5": {"Vzz_1e21_V_per_m2": 1.3, "asymmetry": 0.13, "isotope": "17O", "quadrupole_coupling_size_MHz": 0.803, "highest_NQR_line_MHz": 0.24}}}, "ground_state": {"method": "r²SCAN", "program": "dft", "energy_above_hull_meV_per_atom": 8, "magnetic_order": "none"}, "notes_on_the_results": {"notes": ["Where the asymmetry is near 1, Vzz's sign and axis say little."]}, "run_times": {"this_property": ["r²SCAN single point with electric field gradients (20 atoms, 192 k-points): 36 s on 4 vCPUs (Intel Xeon)."]}}